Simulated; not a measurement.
{"formula": "C22H22CuN8O4", "space_group": "P-1", "property": "band gap", "method": {"name": "HSE06, without phonons or spin–orbit coupling", "program": "dft", "known_error": "In our tests on nine magnetic oxides of copper, HSE06's gap was always wider than the measured one, by 1.4 eV on average."}, "notes": ["The least direct gap is taken within one spin.", "HSE06's band edges were sought on its k-mesh, at points where the ground state's bands lie at or near their edges, and where its own levels pointed to a narrower gap. So a place that symmetry doesn't fix is usually taken from those bands, and is only rough.", "Excitations within a partly filled d shell can absorb light far below this gap.", "Coordinates of k are in the reciprocal axes of the conventional cell.", "The remaining notes are on the crystal's structure and ground state.", "r²SCAN+rVV10 can choose the wrong magnetic order, or give one to a crystal that really has none."], "caution": "The crystal's structure or ground state is in some doubt; see the notes after the results.", "structure": {"cell": {"a": 4.876, "b": 10.882, "c": 11.55, "alpha": 113.38, "beta": 102.51, "gamma": 89.67}, "sites": [["Cu", "1a", 0, 0, 0], ["C", "2i", 0.0595, 0.3452, 0.805], ["C", "2i", 0.1109, 0.2706, 0.6829], ["C", "2i", 0.1916, 0.9158, 0.3486], ["C", "2i", 0.192, 0.4737, 0.8769], ["C", "2i", 0.3042, 0.9205, 0.7886], ["C", "2i", 0.2922, 0.3271, 0.6342], ["C", "2i", 0.3765, 0.5297, 0.8303], ["C", "2i", 0.3605, 0.8176, 0.6657], ["C", "2i", 0.4075, 0.1395, 0.936], ["C", "2i", 0.425, 0.4546, 0.7072], ["C", "2i", 0.4851, 0.3372, 0.0921], ["O", "2i", -0.0027, 0.1443, 0.6055], ["O", "2i", 0.4289, 0.7418, 0.0168], ["N", "2i", 0.1261, 0.8907, 0.8457], ["N", "2i", 0.2323, 0.1504, 0.0123], ["N", "2i", 0.2829, 0.2769, 0.1121], ["N", "2i", 0.449, 0.0411, 0.831], ["H", "2i", 0.0813, 0.6965, 0.1564], ["H", "2i", 0.0887, 0.9205, 0.257], ["H", "2i", 0.041, 0.7938, 0.8017], ["H", "2i", 0.1562, 0.5323, 0.9719], ["H", "2i", 0.2524, 1.0167, 0.4235], ["H", "2i", 0.2669, 0.7176, 0.6428], ["H", "2i", 0.3771, 0.86, 0.3355], ["H", "2i", 0.2742, 0.8472, 0.5859], ["H", "2i", 0.3276, 0.2678, 0.539], ["H", "2i", 0.4119, 0.1845, 0.3241], ["H", "2i", 0.4312, 0.5028, 0.3295]], "relaxed_in": "r²SCAN+rVV10", "starting_structure": "a measured one from the Crystallography Open Database"}, "values": {"band_gap_eV": 3.6, "gap_type": "indirect", "valence_top_at": "near k = (−0.36, 0.4, 0.05)", "conduction_bottom_at": "zone-boundary point k = (0, 0.5, −0.5)", "least_direct_gap_eV": 3.71, "least_direct_gap_at": "zone-boundary point k = (0, 0.5, −0.5)", "sizes_of_the_largest_moments_within_atomic_spheres_μB": {"Cu": 0.71}}, "ground_state": {"method": "r²SCAN+rVV10", "program": "dft", "energy_above_hull_meV_per_atom": 243, "band_gap_eV": 1.9, "magnetic_order": "ferromagnetic", "kind_of_order_is_decided_in_this_method": false}, "notes_on_the_results": {"notes": ["Both edges belong to the minority spin.", "The remaining notes are on the crystal's structure and ground state.", "Its volume ends 6% smaller than in the measured structure from which it began. The calculation leaves out thermal and zero-point expansion.", "The magnetic order is undecided, since the lowest states are too close to rank with confidence."]}, "run_times": {"this_property": ["HSE06 single point with band energies (57 atoms, 20 k-points, bands at 7 k-points, spin-polarised): 54 s on 32 vCPUs (AMD EPYC)."]}}